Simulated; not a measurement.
{"formula": "LaSbS3", "space_group": "P2_1/c", "property": "large polarons", "method": {"name": "r²SCAN+rVV10, by Fröhlich's model and Feynman's solution of it, from the band masses, the Born charges and the vibrations at Γ, with the response to a field in r²SCAN", "program": "dft", "known_error": "In our tests on six simple semiconductors and halides, the electrons' coupling lay within 20% of the value that follows from measurements in five (listed by Devreese, arXiv:cond-mat/0004497) and was half of it in CuCl (whose measured phonon we took from memory), and holes, edges of d or f bands and compounds of Pb, Bi or Po weren't tested."}, "notes": ["Spin–orbit coupling is left out. Where an edge is made of the levels of Sb, other than s levels, it can change that carrier's mass severalfold, and the other values change with the mass.", "Masses are in electron masses, at the polar phonons' energy from each band edge, and α is the Fröhlich coupling. The model leaves out short-range forces, which can trap a carrier whatever its α.", "Here k is in the reciprocal vectors of the cell that is given.", "The remaining notes are on the crystal's structure and ground state.", "The gap in r²SCAN+rVV10 is typically 20 to 30% too narrow, by our tests."], "caution": "Some of these results are doubtful; see the notes after them.", "values": {"electron_frohlich_coupling": 2.29, "electron_polaron_binding_meV": 62, "electron_polaron_mass_m_e": 2.2, "hole_frohlich_coupling": 1.65, "hole_polaron_binding_meV": 43, "hole_polaron_mass_m_e": 0.9, "mean_longitudinal_polar_phonon_meV": 26}, "structure": {"cell": {"a": 7.323, "b": 7.529, "c": 10.049, "beta": 111.98}, "sites": [["La", "4e", 0.0399, 0.2451, 0.1615], ["Sb", "4e", 0.4113, 0.6477, 0.6923], ["S", "4e", 0.1548, 0.6217, 0.1378], ["S", "4e", 0.2388, 0.052, 0.9913], ["S", "4e", 0.285, 0.5125, 0.858]], "relaxed_in": "r²SCAN+rVV10", "starting_structure": "a calculated one from the Alexandria database"}, "ground_state": {"method": "r²SCAN+rVV10", "program": "dft", "energy_above_hull_meV_per_atom": 36, "magnetic_order": "none"}, "notes_on_the_results": {"notes": ["ε∞ is 7.05 and ε₀ is 16.6, and 1/ε∞ − 1/ε₀, as a mean over directions, is 0.0807. The longitudinal polar modes that screen most lie between 10 and 45 meV. One mean stands for them only roughly.", "Electrons, at a point near k = (0.42, 0.38, 0.08): the conductivity mass is 1.1, and α uses ⟨√m⟩² = 1.4. Summed over the polar modes, α is 2.29, and with a mean phonon of 26 meV the length √(ħ/2mω) is 10.0 Å. The polaron is bound by 62.1 meV, and its mass is 2.2. With the band's anisotropy, the coupling is taken to add to the polaron's mass as α = 3.18 would in a round band. By direction and band, the masses run from about 0.50 to 5.5 or more, so one mass stands for them only roughly.", "Holes, at the zone-boundary point k = (0.5, 0, 0): the conductivity mass is 0.64, and α uses ⟨√m⟩² = 0.70. Summed over the polar modes, α is 1.65, and with a mean phonon of 26 meV the length √(ħ/2mω) is 14.5 Å. The polaron is bound by 43.4 meV, and its mass is 0.90. By direction and band, the masses run from about 0.40 to 1.6 or more, so one mass stands for them only roughly.", "The remaining notes are on the crystal's structure and ground state.", "The crystal's relaxation moved far from the starting structure."]}, "run_times": {"this_property": ["r²SCAN+rVV10 finite-difference Γ-point phonons with their ground state (20 atoms, 30 k-points): 3.7 min on 16 vCPUs (Intel Xeon 6975P-C).", "r²SCAN DFPT permittivity and Born charges with their ground state (20 atoms, 30 k-points, further k-points of its own for the field's response): 76 s on 4 vCPUs (Intel Xeon 6975P-C).", "r²SCAN+rVV10 single point with band energies (20 atoms, 24 k-points, bands at 393 k-points): 77 s on 16 vCPUs (Intel Xeon 6975P-C).", "r²SCAN+rVV10 single point with band energies, 2 runs (20 atoms, 24 k-points): 12 s (bands at 1 k-point) and 30 s (bands at 105 k-points) on 4 vCPUs (AMD EPYC).", "Together these used 87 vCPU-minutes."]}}